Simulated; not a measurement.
{"formula": "La4Mg5", "space_group": "I4/mmm", "property": "magnetic ground state among collinear orders", "method": {"name": "r²SCAN", "program": "dft", "known_error": "On metals with no moment on V to Ni or in an f shell in our tests, it told rightly whether a magnet has a net moment or is an antiferromagnet in 4 of 7, gave moments to 7 of 18 that have no magnetic order, and made weak magnets' moments several times too large. Its competing phases and elements may have used any of our builds. Put on one zero, their energies agreed within 0.13 meV per atom in nine of ten, but about one magnetic run in fifty ended in another state."}, "notes": ["The moments are spins alone, and a site's is that within a sphere whose radius is about 0.4 of its atom's shortest bond."], "caution": "Some of these results are doubtful; see the notes after them.", "structure": {"cell": {"a": 10.242, "c": 5.215}, "sites": [["La", "8i", 0.3234, 0, 0], ["Mg", "2a", 0, 0, 0], ["Mg", "8h", 0.3461, 0.3461, 0]], "relaxed_in": "r²SCAN", "starting_structure": "a calculated one from the Alexandria database"}, "values": {"magnetic_order": "antiferromagnetic", "kind_of_order_is_decided_in_this_method": false, "net_moment_μB_per_formula_unit": 0.0, "site_moments_μB": {"La": [0.07, -0.07]}, "list_of_orders": [{"order": "the ground state's order", "energy_meV_per_magnetic_atom": -5.2}, {"order": "parallel spins", "energy_meV_per_magnetic_atom": 0}, {"order": "no moments", "energy_meV_per_magnetic_atom": 5.1}]}, "ground_state": {"method": "r²SCAN", "program": "dft", "energy_above_hull_meV_per_atom": 95}, "notes_on_the_results": {"notes": ["By their coarse meshes of k-points, the list's energies can be several meV off.", "The magnetic order is undecided, since the lowest states are too close to rank with confidence. One of them has a net moment of 0.4 μB per formula unit, and the values are for another. Spins are parallel out to 3.65 Å, and opposed in all of the La–La pairs at 4.68 Å and in none at 5.21 Å. The spins form (100) layers 1.5 to 1.8 Å apart, three up and three down. DFT often gives a metal weak moments that the real one lacks, so this one's may not be real.", "This is the lowest state found from seven collinear starts. The list's distances and energies, per La, are from rougher runs with fewer k-points, on the structure relaxed from parallel spins. With the full k-points, and relaxed only where that promised a gain, this state lies 3.5 meV per La below parallel spins. Relaxing this order promised next to no gain, so its structure is the one to which the parallel start relaxed."]}}